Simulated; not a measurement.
{"formula": "SrIn4Se7", "space_group": "Pmn2_1", "property": "spin–orbit splittings at the band edges", "method": {"name": "r²SCAN with spin–orbit coupling", "program": "dft", "known_error": "In our tests on 11 semiconductors with no atom heavier than tellurium, r²SCAN's split-off energies were typically 5% under the measured ones (in Carrier and Wei, arXiv:cond-mat/0403409), while its gaps are usually too narrow, and its spin splittings have had only one test against measurement (Sakano et al., arXiv:1205.3005)."}, "notes": ["The bands, and so the gap, were made self-consistent with spin–orbit coupling, with no atom moved.", "Coordinates of k are in the reciprocal axes of the conventional cell.", "The remaining notes are on the crystal's structure and ground state.", "The gap in r²SCAN+rVV10 is typically 20 to 30% too narrow, by our tests."], "values": {"r²SCAN_gap_without_the_coupling_eV": 1.71, "r²SCAN_gap_with_the_coupling_eV": 1.67, "valence_top_at": "near k = (0.33, 0, 0)", "conduction_bottom_at": "Γ", "valence_spin_splitting_meV": 10, "valence_spin_splitting_coefficient_α_eV_Å": 0.2, "conduction_spin_splitting_meV": 0, "conduction_spin_splitting_coefficient_α_eV_Å": "under 0.05"}, "structure": {"cell": {"a": 16.389, "b": 6.832, "c": 6.509}, "sites": [["Sr", "2a", 0, 0.0889, 0], ["In", "4b", 0.1202, 0.65, 0.2747], ["In", "4b", 0.2501, 0.1706, 0.2809], ["Se", "2a", 0, 0.854, 0.4141], ["Se", "4b", 0.1072, 0.2887, 0.3776], ["Se", "4b", 0.1082, 0.7083, 0.8816], ["Se", "4b", 0.2368, 0.2042, 0.8764]], "relaxed_in": "r²SCAN+rVV10", "starting_structure": "a guess, made by putting other elements into a known structure and scaling its cell"}, "ground_state": {"method": "r²SCAN+rVV10", "program": "dft", "energy_above_hull_meV_per_atom": 67, "magnetic_order": "none"}, "notes_on_the_results": {"notes": ["Without the coupling, neither edge is a threefold level that lies clear of the other bands, so no split-off energy is given.", "Spins at the valence edge: the band's two branches lie 9.7 meV apart. The edge lies 0.064 Å⁻¹ from the zone-boundary point k = (0.5, 0, 0), where time reversal makes them meet, and 6.1 meV higher than the band there. Near that point they part by 2αk, with a linear coefficient α of 0.20 eV Å along [1 0 0], 0.11 along [0 0 1], and next to nothing at right angles to both. The spins keep mostly to one axis, along [0 1 0]. Their component along it makes up 100% of their squared length, with each direction of k weighted by its splitting squared. But the spin–orbit field that splits the branches keeps less to one axis than the spins do, since they follow it more fully along some axes than along others. The field's share, which is the largest α² over the sum of α² along α's three principal axes, is 76%, and counts as the overall share. Rashba's pattern makes up 50% of the spins' squared length, with the same weights.", "Spins at the conduction edge: the band's two branches lie within 1 meV of each other. Near Γ they have no splitting that is linear in k, or one with a coefficient under 0.05 eV Å. The fit gives about 0.049, which is too small to be resolved here."]}, "run_times": {"this_property": ["r²SCAN single point (24 atoms, 18 k-points): 50 s on 4 vCPUs (Intel Xeon).", "r²SCAN single point (24 atoms, 60 k-points): 18 s on 16 vCPUs (AMD EPYC).", "r²SCAN single point with band energies (24 atoms, 18 k-points, bands at 36 k-points): 19 s on 16 vCPUs (AMD EPYC).", "r²SCAN single point with band energies, 2 runs (24 atoms, 18 k-points): 61 s (bands at 8 k-points) and 2.1 min (bands at 7 k-points) on 4 vCPUs (Intel Xeon).", "r²SCAN+SOC single point with band energies (24 atoms, 18 k-points, with a search for the band edges over many further k-points): 8.6 min on 16 vCPUs (Intel Xeon).", "Together these used 2.7 vCPU-hours."]}}